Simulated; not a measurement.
{"series": "Loss of X from Zr(OiPr)3X as a radical, in the gas", "what_changes": "the ligand X", "about": "These values are gathered from the members' own records, and the series may have further members that aren't given here. A pair of members is compared in the methods that have both. The methods disagree on it if two put it in opposite orders, each by more than any stated margin, and it's otherwise too close to tell if one is within that margin. Signs are counted likewise. A percentage is null where the mean size is within the margin. Agreement between methods doesn't show that they're right.", "quantities": [{"quantity": "the reaction's enthalpy at 298 K, in kJ/mol", "methods_and_checks": ["Single points, in Gaussian bases, on PBE0-D3(BJ) structures, with shared vibrational and spin–orbit terms. CCSD(T) is in a triple-zeta basis, with MP2's correction to quadruple zeta. A member may never have been made. The check that follows covers only the members that are marked as within it. On 30 measured transition metals' bond enthalpies (nearly all to F, Cl or methyl, and none of them to Zr or Hf), ωB97M-V is off by a mean of 18 kJ/mol (4.8%), and passes the marks that were set beforehand."], "members": [{"member": "ZrCl(OiPr)3 (X = Cl)", "ωB97M-V": 511.1, "PBE0-D3(BJ)": 504.6, "r²SCAN-D4": 506.2, "ωB97M(2)": 505.7}, {"member": "Zr(NMe2)(OiPr)3 (X = NMe2, dimethylamido)", "ωB97M-V": 357.1, "PBE0-D3(BJ)": 345.5, "r²SCAN-D4": 333.7, "ωB97M(2)": 358.5}, {"member": "Zr(OiPr)4 (X = OiPr, isopropoxo)", "ωB97M-V": 479.3, "PBE0-D3(BJ)": 462.1, "r²SCAN-D4": 455.3, "ωB97M(2)": 481.0}], "agreement": {"margin": 4.0, "all methods": {"on_each_member's_sign": {"agree": 3, "disagree": 0}, "on_each_pair's_order": {"agree": 3, "disagree": 0}}, "PBE0-D3(BJ) against ωB97M-V": {"on_each_member's_sign": {"agree": 3, "disagree": 0}, "on_each_pair's_order": {"agree": 3, "disagree": 0}, "mean_difference": -11.8, "mean_absolute_difference_as_percent_of_the_mean_size": 2.6, "mean_absolute_difference_in_changes_between_members_as_percent_of_their_mean_size": 6.9}, "r²SCAN-D4 against ωB97M-V": {"on_each_member's_sign": {"agree": 3, "disagree": 0}, "on_each_pair's_order": {"agree": 3, "disagree": 0}, "mean_difference": -17.4, "mean_absolute_difference_as_percent_of_the_mean_size": 3.9, "mean_absolute_difference_in_changes_between_members_as_percent_of_their_mean_size": 12.4}, "ωB97M(2) against ωB97M-V": {"on_each_member's_sign": {"agree": 3, "disagree": 0}, "on_each_pair's_order": {"agree": 3, "disagree": 0}, "mean_difference": -0.767, "mean_absolute_difference_as_percent_of_the_mean_size": 0.6, "mean_absolute_difference_in_changes_between_members_as_percent_of_their_mean_size": 4.6}}}, {"quantity": "the length of the bond that breaks, in Å", "methods_and_checks": ["Relaxed in PBE0-D3(BJ), in the DFT code. On 33 measured gas-phase bond lengths, PBE0-D3(BJ) is off by a mean of 0.009 Å (0.5%), and passes the marks that were set beforehand."], "members": [{"member": "ZrCl(OiPr)3 (X = Cl)", "PBE0-D3(BJ)": 2.398}, {"member": "Zr(NMe2)(OiPr)3 (X = NMe2, dimethylamido)", "PBE0-D3(BJ)": 2.043}, {"member": "Zr(OiPr)4 (X = OiPr, isopropoxo)", "PBE0-D3(BJ)": 1.928}]}]}